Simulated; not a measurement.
{"formula": "MgIn2VF6", "space_group": "Fm-3m", "property": "lattice thermal conductivity", "of": {"temperature_K": 600}, "method": {"name": "the phonons' Boltzmann equation with three-phonon, four-phonon and isotope scattering but none by spins, and wave-like tunnelling between branches, on forces from r²SCAN+U", "program": "The DFT code, phono3py 4.13 and FourPhonon 1.3, with our own scripts for the force constants", "known_error": "In our tests near 300 K, some in PBEsol, crystals that were too anharmonic for this method or had imaginary modes came out at 0.3 to 4 times the measured value."}, "notes": ["The crystal is taken as perfectly ordered, and any mixing of its elements on one kind of site, as in a solid solution, would usually lower the conductivity, and greatly if their masses differ widely.", "The forces are those of the ferromagnetic state that was calculated, at 0 K. Heat that the spins carry is left out, and so is their scattering of phonons. That scattering would lower the lattice's part, above all where the spins are disordered. In our test at 300 K, MnF₂, MnO and MnTe, and NiO and Fe₂O₃ with a U, came out at 0.7 to 1.4 times their measured conductivities, but Cr₂O₃ at 3.4 times.", "Wavevectors q are in the reciprocal axes of the conventional cell.", "The remaining notes are on the crystal's structure and ground state.", "In our tests on five chlorides and bromides, the gap in r²SCAN with a U was up to 1.5 eV too narrow. We have tested no fluoride, whose gap may be several eV too narrow.", "r²SCAN+U can choose the wrong magnetic order, or give one to a crystal that really has none."], "caution": "Some of these results are doubtful; see the notes after them.", "structure": {"cell": {"a": 8.254}, "sites": [["Mg", "4a", 0, 0, 0], ["In", "8c", 0.25, 0.25, 0.25], ["V", "4b", 0.5, 0.5, 0.5], ["F", "24e", 0.244, 0, 0]], "relaxed_in": "r²SCAN+U (U = 1 eV on V)", "starting_structure": "a calculated one from the Alexandria database"}, "values": {"conductivity_W_per_m_K": null}, "ground_state": {"method": "r²SCAN+U", "program": "dft", "energy_above_hull_meV_per_atom": 76, "magnetic_order": "ferromagnetic", "kind_of_order_is_decided_in_this_method": false}, "notes_on_the_results": {"notes": ["The conductivity isn't settled, since in displacements as large as thermal motion's at 600 K the cubic forces are 30.9% of the harmonic ones, and we trust force constants of the lattice at rest only up to 30%. The fitted force constants give no imaginary phonon.", "Its phonons' widths are on average 33.6% of their frequencies, counting none as over 100%, where we trust this perturbation theory only up to 8%. Without four-phonon scattering, whose calculated rates are unsure once they are so high, the mean width would be 9.5%. The solution itself came to 0.84 W/(m K), as a mean over directions. That and the figures below may be far off, and count as no values. In our tests, crystals that were too anharmonic mostly came out at 0.4 to 0.9 times their measured conductivities, but CuI at 4 times. The force constants were fitted to the forces in 52 randomly displaced supercells, with Born charges found by perturbation theory with PBEsol+U, on the crystal as relaxed in that, with a U of 2.4 eV on V.", "The heat capacity is 2.86 MJ/(m³ K). In displacements as large as classical thermal motion's, the cubic forces are 31% of the harmonic ones. The strongest bonds set that figure, which says little of a loosely held atom. Over all the modes, most of which carry little heat, the phonons' widths are on average 33.6% of their frequencies, and would be 9.5% without four-phonon scattering. Four-phonon collisions make 48% of the scattering of those that carry the heat.", "Half of the heat is carried by phonons below 205 cm⁻¹, and nine tenths below 345, in a spectrum that reaches 481. Half is carried by free paths of over 0.37 nm, in modes that hold 9.6% of the heat capacity. Half is carried by phonons that are faster than 2.1 km/s, and half by those that live longer than 0.18 ps. These medians follow whichever modes still carry the heat, so more scattering can raise them.", "By frequency, in steps of 50 cm⁻¹ from zero, the shares of the heat are 7, 15, 13, 13, 14, 8, 22 and 6%, with 3% above 400. By branch, counted from the lowest at each wavevector, the first 6 carry 2, 2, 2, 1, 2 and 3%, and the other 24 together 87%.", "These are the 8 modes with the largest shares of the heat on this mesh of 729 wavevectors, each with its number of equivalent wavevectors, its frequency, speed and lifetime, and their joint share: branch 3 at q = (1/9, 1/9, 1/9), ×8, 36 cm⁻¹, 4.3 km/s, 0.39 ps, 1.6%; branch 22 at q = (5/9, 1/3, 1/9), ×48, 296 cm⁻¹, 2.7 km/s, 0.27 ps, 1.5%; branch 23 at q = (2/3, 4/9, 2/9), ×48, 322 cm⁻¹, 3.0 km/s, 0.21 ps, 1.5%; branch 24 at q = (7/9, 1/3, 1/9), ×48, 346 cm⁻¹, 3.5 km/s, 0.15 ps, 1.4%; branch 22 at q = (7/9, 1/3, 1/9), ×48, 299 cm⁻¹, 2.5 km/s, 0.28 ps, 1.4%; branch 8 at q = (1/3, 1/9, 1/9), ×24, 65 cm⁻¹, 2.9 km/s, 0.30 ps, 1.2%; branch 21 at q = (5/9, 1/3, 1/9), ×48, 238 cm⁻¹, 2.6 km/s, 0.20 ps, 1.1%; branch 24 at q = (7/9, 5/9, 1/9), ×48, 350 cm⁻¹, 3.1 km/s, 0.15 ps, 1.1%. The modes nearest Γ also stand for the longer waves that the mesh misses, so their shares, and those of the lowest frequencies, depend on the mesh. The four-phonon rates are sampled at random, so the lifetime and share of a mode that is scattered mostly that way can be far off.", "It would be 60% higher without four-phonon scattering, the same with one isotope of each element, and the same by relaxation times, which treat every collision as resisting the flow. Tunnelling between modes gives 68% of it, or 0.57 W/(m K), which is left out of the shares of the heat above. In grains of 100 nm, whose walls scatter every phonon, it is 0.84 W/(m K), or 100% as much. That includes 0.57 W/(m K) of tunnelling, which was calculated again with the walls' scattering added to the modes' widths. Of the heat in those grains, tunnelling aside, half is carried below 205 cm⁻¹ and nine tenths below 345, and the lowest three branches carry 6%. Tunnelling isn't calculated again for the mean values without four-phonon scattering and with one isotope of each element, but is held at 0.57 W/(m K).", "By the fitted force constants, the lowest optical mode at Γ is 42 cm⁻¹, with 47% of its kinetic energy on F and 43% on In; and the lowest mode of the waves that double the cell, at X, is 35 cm⁻¹, moving the atoms mostly across the wavevector, with 99% of its kinetic energy on In. Under 40 cm⁻¹ the fit can be off by tens of cm⁻¹, and can hide a weak instability. A mode can be low because its atoms are heavy, so these shares needn't show which atom is held most loosely.", "At 600 K its phonons are strongly damped. Heat then also shifts their frequencies, which is left out, and can change the value by a third or more.", "A separate calculation of its harmonic spectrum, by frozen waves, found no imaginary mode at its own wavevectors.", "The remaining notes are on the crystal's structure and ground state.", "The magnetic order is undecided, since the lowest states are too close to rank with confidence.", "The gap depends on the order: in r²SCAN+U and on the same k-points, another state, with opposed spins and no net moment, has a gap that is 0.07 eV wider."]}, "run_times": {"this_property": ["Drawing of randomly displaced supercells: 1 s on 4 vCPUs (AMD EPYC).", "r²SCAN+U single point, 56 runs (spin-polarised): from 12 s (40 atoms, 9 k-points) to 27 s (50 atoms, 16 k-points) on 16 vCPUs (AMD EPYC), summing to 17 min.", "PBEsol+U single point (10 atoms, 4×4×4 k-mesh, spin-polarised): 7 s on 4 vCPUs (AMD EPYC).", "PBEsol+U relaxation, 2 runs (10 atoms, spin-polarised): 11 s (4×4×4 k-mesh, 5 steps) and 13 s (7×7×7 k-mesh, 2 steps) on 4 vCPUs (AMD EPYC).", "PBEsol+U single point with band energies, 3 runs (10 atoms, 7×7×7 k-mesh, spin-polarised): from 9 s (bands at 12 k-points) to 12 s (bands at 21 k-points) on 4 vCPUs (AMD EPYC), summing to 33 s.", "PBEsol+U DFPT permittivity and Born charges with their ground state (10 atoms, 6×6×6 k-mesh, further k-points of its own for the field's response, spin-polarised): 17 s on 16 vCPUs (AMD EPYC).", "phono3py and FourPhonon, phonon Boltzmann transport with three-phonon scattering and randomly sampled four-phonon processes, after a fit of force constants to given forces (10 atoms, 729 three-phonon q-points): 50 s on 16 vCPUs (AMD EPYC).", "Together these used 5.0 vCPU-hours."]}}